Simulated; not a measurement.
{"formula": "NaBa4Sb3O12", "space_group": "Im-3m", "property": "relaxed structure and ground state", "method": {"name": "revPBE", "program": "dft", "in_general": "The crystal is relaxed with density functional theory in a plane-wave PAW code, using revPBE, a GGA functional, with spin. DFT starts from a learned potential's guess (PET-MAD or PET-OMat) where that lies near the starting structure, and from the starting structure too where the guess goes far. A few collinear magnetic orders are tried wherever a moment survives, and the relaxation keeps the starting symmetry unless such an order lowers it. All this is at 0 K, for perfectly ordered crystals, without zero-point energy, spin–orbit coupling, a Hubbard U or long-range dispersion forces."}, "values": {"volume_Å3_per_atom": 15.19, "density_g_per_cm3": 6.17, "formation_energy_eV_per_atom": -1.938, "band_gap_eV": 1.56, "magnetic_order": "none"}, "structure": {"cell": {"a": 8.47}, "sites": [["Na", "2a", 0, 0, 0], ["Ba", "8c", 0.25, 0.25, 0.25], ["Sb", "6b", 0, 0.5, 0.5], ["O", "12d", 0.25, 0, 0.5], ["O", "12e", 0.2735, 0, 0]], "relaxed_in": "revPBE", "starting_structure": "a measured one from the Crystallography Open Database", "before_relaxation": {"space_group": "Im-3m", "cell": {"a": 8.279}, "sites": [["Na", "2a", 0, 0, 0], ["Ba", "8c", 0.25, 0.25, 0.25], ["Sb", "6b", 0, 0.5, 0.5], ["O", "12d", 0.25, 0, 0.5], ["O", "12e", 0.2714, 0, 0]]}}, "measured": ["Measured at 298 K: a = 8.279 Å (Reis and Jacobson, Acta Crystallographica C, 1993; COD 2001366). The relaxed volume is 7.1% larger. In the measured cell, the relaxed fractional coordinates put every atom within 0.02 Å of its measured place."], "notes_on_the_results": {"notes": ["Relaxed NaBa₄Sb₃O₁₂: space group Im-3m, 20 atoms in the primitive cell, 15.19 Å³ per atom, 6.17 g/cm³", "Neighbours: Na has 6 O at 2.32 Å [NaO₆ octahedron]. Ba has 12 O (6 at 2.99 and 6 at 3.00 Å) [BaO₁₂ cuboctahedron]. Sb has 6 O (2 at 1.92 and 4 at 2.12 Å). O1 has 2 Sb at 2.12 Å (180° apart) and 4 Ba at 2.99 Å. O2 has 1 Sb at 1.92 Å, 1 Na at 2.32 Å and 4 Ba at 3.00 Å. The shortest Na–Ba distance is 3.67 Å and Ba–Sb 3.67 Å.", "Formation energy: −1.938 eV per atom, from bcc Na (space group Im-3m), bcc Ba (space group Im-3m), rhombohedral Sb (space group R-3m) and O₂ molecules.", "Magnetism: no moments survive from a start with parallel spins.", "Band gap (revPBE): 1.56 eV. Whether it is direct is left open, since the calculated cell is nearly 4 copies of a smaller one, whose bands it folds together."]}, "run_times": {"this_calculation": ["revPBE single point, 2 runs (20 atoms): 9 s (32 k-points, spin-polarised) and 9 s (5×5×5 k-mesh) on 4 vCPUs.", "revPBE relaxation (20 atoms, 32 k-points, 5 steps): 20 s on 4 vCPUs (AMD EPYC).", "revPBE single point with band energies, 2 runs (20 atoms, 3×3×3 k-mesh): 6 s (bands at 4 k-points) and 8 s (bands at 20 k-points) on 4 vCPUs.", "Together these used 3.5 vCPU-minutes."]}}